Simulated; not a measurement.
{"formula": "SrNb2O4", "space_group": "Pbcm", "property": "band gap", "method": {"name": "HSE06, without phonons or spin–orbit coupling, but for the values that name the coupling", "program": "dft", "known_error": "In our tests on 150 semiconductors to which it gave 1 to 4 eV, HSE06 missed the measured gap by 0.3 eV on average, and was up to about 1 eV too narrow in ionic ones."}, "notes": ["HSE06's band edges were sought on its k-mesh, at points where the ground state's bands lie at or near their edges, and where its own levels pointed to a narrower gap. So a place that symmetry doesn't fix is usually taken from those bands, and is only rough.", "Coordinates of k are in the reciprocal axes of the conventional cell."], "structure": {"cell": {"a": 5.092, "b": 12.537, "c": 5.879}, "sites": [["Sr", "4d", 0.1987, 0.0036, 0.25], ["Nb", "4c", 0.3454, 0.25, 0], ["Nb", "4d", 0.1572, 0.7472, 0.25], ["O", "4d", 0.4876, 0.6461, 0.25], ["O", "4d", 0.4886, 0.8507, 0.25], ["O", "8e", 0.0093, 0.1445, 0.5044]], "relaxed_in": "r²SCAN", "starting_structure": "a calculated one from the Materials Project"}, "values": {"band_gap_eV": 1.89, "gap_type": "indirect", "valence_top_at": "Γ", "conduction_bottom_at": "near k = (0, 0, 0.29)", "least_direct_gap_eV": 2.22, "least_direct_gap_at": "near k = (0, 0, 0.17)", "band_gap_with_spin_orbit_eV": 1.89}, "ground_state": {"method": "r²SCAN", "program": "dft", "energy_above_hull_meV_per_atom": 0, "band_gap_eV": 1.34, "magnetic_order": "none"}, "notes_on_the_results": {"notes": ["Spin–orbit coupling doesn't change the gap in r²SCAN on this structure, and so is taken not to change HSE06's."]}, "run_times": {"this_property": ["HSE06 single point with band energies (28 atoms, 64 k-points, bands at 3 k-points): 66 s on 32 vCPUs (Intel Xeon).", "r²SCAN+SOC single point with band energies (28 atoms, 24 k-points, with a search for the band edges over many further k-points): 30 s on 16 vCPUs (AMD EPYC).", "Together these used 43 vCPU-minutes.", "Of these, the runs added for a study of the band edges with spin–orbit coupling (methods run: r²SCAN+SOC) used 8.0 vCPU-minutes.", "A calculation may also rest on runs that weren't added for it."]}}